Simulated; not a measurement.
{"formula": "Ag2P2O7", "space_group": "C2/m", "property": "relaxed structure and formation energy", "method": {"name": "r²SCAN", "program": "dft", "known_error": "On oxides and halides in our tests, it missed measured formation enthalpies by 0.07 eV per atom and volumes by 1% on average. Its competing phases and elements may have used any of our builds. Put on one zero, their energies agreed within 0.13 meV per atom in nine of ten, but about one magnetic run in fifty ended in another state."}, "notes": ["A learned potential took the relaxation's first steps, and DFT finished it. No distortion of lower symmetry was looked for, except any that an order of spins or orbitals brings, so the crystal may be unstable against one.", "The hull is built from a list of measured and predicted phases of these elements, in the same method. Most of those were relaxed by a learned potential and then loosely by DFT, which in a few left the potential's cell as it was.", "In our tests the cohesive energies of 22 transition metals missed by 0.4 eV per atom on average, and a compound carries its elements' errors in proportion.", "A label such as O1 counts that element's sites, in the structure's order.", "The formation energy is relative to fcc Ag, black P (measured enthalpies usually start from red P or else from white P, which lies higher) and O₂ molecules.", "Its gap is called direct or indirect in the zone of the magnetic cell, which is twice as large as the crystal's primitive cell and folds its bands.", "r²SCAN can choose the wrong magnetic order, or give one to a crystal that really has none."], "caution": "Some of these results are doubtful; see the notes after them.", "structure": {"cell": {"a": 7.205, "b": 8.866, "c": 4.581, "beta": 107.92}, "sites": [["Ag", "4g", 0, 0.3053, 0], ["P", "4i", 0.1974, 0, 0.4163], ["O", "2c", 0, 0, 0.5], ["O", "4i", 0.3638, 0, 0.7247], ["O", "8j", 0.207, 0.1434, 0.2424]], "relaxed_in": "r²SCAN", "before_relaxation": {"source": "a calculated one, made by putting other elements into a structure from the Materials Project or the Crystallography Open Database and relaxing it with the learned potential PET-OMat", "space_group": "C2/m", "cell": {"a": 7.379, "b": 9.005, "c": 4.709, "beta": 109.8}, "sites": [["Ag", "4g", 0, 0.3044, 0], ["P", "4i", 0.194, 0, 0.4215], ["O", "2c", 0, 0, 0.5], ["O", "4i", 0.3643, 0, 0.7303], ["O", "8j", 0.203, 0.1428, 0.2527]]}}, "values": {"formation_energy_eV_per_atom": -1.562, "energy_above_hull_meV_per_atom": 9, "cohesive_energy_eV_per_atom": 4.51, "band_gap_eV": 0.7, "gap_is_direct": false, "least_direct_gap_eV": 0.72, "density_g_per_cm3": 4.65, "volume_Å3_per_atom": 12.66, "magnetic_order": "antiferromagnetic", "kind_of_order_is_decided_in_this_method": true, "net_moment_μB_per_formula_unit": 0.0, "dimensions_of_bonding": 3, "is_polar": false, "nearest_neighbours_Å": {"P–O": 1.51, "Ag–O": 2.12}, "neighbours": {"Ag": "6 O (2 at 2.12, 2 at 2.18 and 2 at 2.71 Å)", "P": "4 O (2 at 1.51, 1 at 1.55 and 1 at 1.58 Å)", "O1": "2 P at 1.58 Å (180° apart)", "O2": "1 P at 1.55 Å and 2 Ag at 2.18 Å", "O3": "1 P at 1.51 Å and 2 Ag at 2.12 and 2.71 Å"}, "shortest_distances_of_other_pairs_Å": {"Ag–Ag": 3.45}, "lowest_mixture_of_other_formulas": [{"formula": "Ag3P2O7", "space_group": "C2/c", "share_of_atoms": 0.545, "formation_energy_eV_per_atom": -1.503, "structure_is_from": "OQMD"}, {"formula": "AgP2O6", "space_group": "C2/c", "share_of_atoms": 0.409, "formation_energy_eV_per_atom": -1.801, "structure_is_from": "OQMD"}, {"formula": "O2", "space_group": "C2/m", "share_of_atoms": 0.045, "formation_energy_eV_per_atom": -0.028, "structure_is_from": "the Materials Project"}], "energy_above_that_mixture_meV_per_atom": -4}, "notes_on_the_results": {"notes": ["Through its 6 O, Ag shares edges with 3 Ag, and corners with 6 P. Through its 4 O, P shares corners with 6 Ag and 1 P (P–O–P 180°).", "The crystal lies 9 meV per atom above another structure of this formula, one built by analogy with a form of Pd₂P₂O₇, in space group C2/c. That structure has a formation energy of −1.571 eV per atom and 13.4 Å³ per atom, and is listed with 22 atoms in its primitive cell. On its own mesh of k-points, that structure's gap is 0.6 eV in r²SCAN (a full calculation may find another magnetic order, and a gap that differs by about 1 eV).", "The relaxed crystal is itself among the listed phases, one built by analogy with a form of Cu₂P₂O₇.", "Without a U, the gap in r²SCAN of a compound with moments on an open d shell can be several times too narrow."]}, "run_times": {"relaxation_and_ground_state": ["r²SCAN single point, 3 runs (spin-polarised): from 11 s (11 atoms, 80 k-points) to 59 s (11 atoms, 648 k-points) on 4 vCPUs (Intel Xeon), summing to 1.9 min.", "r²SCAN relaxation (11 atoms, 288 k-points, spin-polarised, 7 steps): 4 s on one H100 GPU.", "r²SCAN relaxation (22 atoms, 72 k-points, spin-polarised, 7 steps): 9 s on 16 vCPUs (AMD EPYC).", "r²SCAN single point (11 atoms, 192 k-points, light settings): 11 s on 4 vCPUs (Intel Xeon).", "r²SCAN single point, 13 runs (spin-polarised, light settings): from 8 s to 18 s (both of those: 22 atoms, 96 k-points) on 16 vCPUs (Intel Xeon), summing to 2.8 min.", "r²SCAN single point with band energies (22 atoms, 144 k-points, bands at 127 k-points, spin-polarised): 4 s on one H100 GPU.", "r²SCAN single point with band energies, 2 runs (22 atoms, 144 k-points, spin-polarised): 9 s (bands at 10 k-points) and 12 s (bands at 30 k-points) on 16 vCPUs (AMD EPYC).", "Together these used 61 vCPU-minutes and 8 s of an H100."]}}